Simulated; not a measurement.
{"material": "P4/nmm BiOCl(001) on P4₂/mnm MoO₂(100)", "what": "A dielectric film's permittivity, and the inverse capacitance of its ideal interface, calculated in r²SCAN+rVV10", "check_against_measurements": "The interface capacitance from this method failed its check against measurements, so it is only an ideal, abrupt interface's and shouldn't be taken for a real device's. On six measured capacitors it did worse than guessing, being about 60 m²/F too low for two of amorphous Al₂O₃, for which sapphire stood in, and from 7 too low to 9 too high for the others. The permittivities were far better than guessing, but also missed the bars that were set beforehand: the static one through a few crystals with soft modes, and the electronic one narrowly.", "cell": {"method": "Both lattices are from r²SCAN+rVV10 in VASP, and the electrode is strained to fit the film. This is the pair's smallest fit, whose faces needn't be those that would grow. The learned potential PET-MAD, with D3's dispersion, relaxed 32 placings and chose the endings and how the two lie. r²SCAN+rVV10 in our DFT code then relaxed the stack to 0.01 eV/Å, within any symmetry that it nearly had, and with the electrode's last 3 Å held where that potential left it. The DFT runs have no spin. It wasn't searched for unstable modes, and nothing tests whether the two would react.", "film": {"bulk_lattice_lengths_A": [3.893, 3.893, 7.352], "atoms": 150, "thickness_between_outer_atoms_A": 34.7, "plane_at_the_interface_before_relaxing": "5 Cl"}, "electrode": {"bulk_lattice_lengths_A": [4.912, 4.912, 2.706], "atoms": 90, "thickness_between_outer_atoms_A": 12.6, "plane_at_the_interface_before_relaxing": "6 O", "strain_in_the_plane": "−0.4% and −4.6%"}, "shortest_distance_across": "2.88 Å, from the electrode's O to the film's Cl"}, "definitions": "The permittivity is along the film's normal. For a film of thickness t, 1/C per area is t/(ε ε₀) plus this one interface's inverse capacitance, and a capacitor's other interface adds its own. t counts from where the film would begin if all its atoms had the density of its middle, and each Å by which that plane is moved into the film adds 11.29/ε m²/F. A negative value only means that the film acts thinner than t. The added oxide thickness is the same quantity in Å of SiO₂. The electrode's imperfect screening is included. A small part of that, the Fermi level's rise within its bands, was worked out from its levels outside the program. Here t counts from 1.26 Å above the electrode's highest atom. Our DFT code's own output counts t from the input's dielectric_boundary, midway between the two sides, and lacks that small part, so it prints another value.", "with_relaxed_ions": {"method": "r²SCAN+rVV10, on 5×2 k-points with 0.15 eV of Gaussian smearing. A charged sheet over the film draws in 3×10¹² electrons per cm², and the values come from a straight line through the potential's change in the film. The ions relax in its field, at 0 K, with the film free along its normal and in shear but clamped in its plane. Constant forces cancel those that the first relaxation left.", "program": "Our DFT code (PAW, 500 eV)", "known_error": "The permittivity was a median of 4% from measurements at room temperature, on 39 crystals, but four of the five measured above 30 came out 18 to 110% too high. The inverse capacitance failed its check, and in trials on about 40 stacks a thicker film, a tighter relaxation or an electrode's finer k-mesh moved it by up to 0.8 m²/F, but for one that then fell into another structure.", "errors_from_the_lines_bend_and_any_leak_alone": {"permittivity": 0.03, "inverse_capacitance_m2_per_F": 0.04}, "static_permittivity": 11.8, "inverse_interface_capacitance_m2_per_F": 11.0, "added_oxide_thickness_A": 3.8}, "with_frozen_ions": {"method": "r²SCAN+rVV10, on 5×2 k-points with 0.15 eV of Gaussian smearing. A charged sheet over the film draws in 3×10¹² electrons per cm², and the values come from a straight line through the potential's change in the film. The ions are frozen.", "program": "Our DFT code (PAW, 500 eV)", "known_error": "The permittivity was 5% too high on average, against 36 measured crystals. This inverse capacitance wasn't compared with measurements. A k-mesh twice as fine moved it by up to 0.3 m²/F on ten electrodes. VASP repeated it within 0.5 on five of the six stacks that had a value in both codes.", "errors_from_the_lines_bend_and_any_leak_alone": {"permittivity": 0.003, "inverse_capacitance_m2_per_F": 0.03}, "electronic_permittivity": 4.76, "inverse_interface_capacitance_m2_per_F": 12.4, "added_oxide_thickness_A": 4.3}, "bulk_crystal": {"method": "The dielectric response of the film's bulk crystal in r²SCAN+rVV10, along the film's normal, at 0 K and in a fixed cell", "program": "our DFT code", "known_error": "Against measurements, the electronic value was 5% too high on average (41 crystals). The static one was a median of 5% off (43), but up to 60% too high where a mode is soft, and over three times too high in rutile.", "pressure_at_this_lattice_GPa": -0.1, "static_permittivity": 11.8, "electronic_permittivity": 4.77}, "structure": {"about": "As relaxed above. The first 150 atoms are the film's.", "cell_in_the_plane_A": [[3.893, 3.893], [-11.679, 7.786]], "symbols": "Cl Bi O O Bi Cl Cl Bi O O Bi Cl Cl Bi O O Bi Cl Cl Bi O O Bi Cl Cl Bi O O Bi Cl Cl Bi O O Bi Cl Cl Bi O O Bi Cl Cl Bi O O Bi Cl Cl Bi O O Bi Cl Cl Bi O O Bi Cl Cl Bi O O Bi Cl Cl Bi O O Bi Cl Cl Bi O O Bi Cl Cl Bi O O Bi Cl Cl Bi O O Bi Cl Cl Bi O O Bi Cl Cl Bi O O Bi Cl Cl Bi O O Bi Cl Cl Bi O O Bi Cl Cl Bi O O Bi Cl Cl Bi O O Bi Cl Cl Bi O O Bi Cl Cl Bi O O Bi Cl Cl Bi O O Bi Cl Cl Bi O O Bi Cl O Mo O O Mo O O Mo O O Mo O O Mo O O Mo O O Mo O O Mo O O Mo O O Mo O O Mo O O Mo O O Mo O O Mo O O Mo O O Mo O O Mo O O Mo O O Mo O O Mo O O Mo O O Mo O O Mo O O Mo O O Mo O O Mo O O Mo O O Mo O O Mo O O Mo O", "positions_A": "-5.80 7.83 55.63; -7.75 9.78 54.27; -7.75 7.83 53.02; -5.80 9.78 53.02; -5.80 7.83 51.76; -7.75 9.78 50.43; -5.80 7.83 48.23; -7.74 9.78 46.90; -7.74 7.83 45.65; -5.80 9.78 45.65; -5.80 7.83 44.40; -7.74 9.78 43.07; -5.79 7.83 40.87; -7.74 9.78 39.54; -7.74 7.83 38.29; -5.79 9.78 38.29; -5.79 7.83 37.04; -7.74 9.78 35.71; -5.78 7.83 33.52; -7.72 9.77 32.19; -7.72 7.83 30.94; -5.78 9.78 30.94; -5.78 7.83 29.68; -7.72 9.78 28.36; -5.77 7.87 26.16; -7.72 9.78 24.79; -7.69 7.85 23.55; -5.75 9.81 23.56; -5.75 7.82 22.34; -7.65 9.76 20.89; -1.91 3.94 55.63; -3.85 5.89 54.27; -3.86 3.94 53.02; -1.91 5.89 53.02; -1.91 3.94 51.76; -3.85 5.89 50.43; -1.91 3.94 48.23; -3.85 5.89 46.90; -3.85 3.94 45.65; -1.91 5.89 45.65; -1.91 3.94 44.40; -3.85 5.89 43.07; -1.90 3.94 40.87; -3.84 5.88 39.54; -3.84 3.94 38.29; -1.90 5.88 38.29; -1.90 3.94 37.04; -3.84 5.88 35.71; -1.89 3.93 33.52; -3.83 5.88 32.18; -3.83 3.93 30.93; -1.89 5.88 30.93; -1.88 3.93 29.68; -3.83 5.88 28.35; -1.88 3.89 26.17; -3.82 5.88 24.88; -3.83 3.92 23.63; -1.89 5.86 23.62; -1.88 3.93 22.35; -3.75 5.90 20.98; -5.80 3.94 55.63; -7.75 5.89 54.27; -3.86 7.83 53.02; -5.80 5.89 53.02; -5.80 3.94 51.76; -7.75 5.89 50.43; -1.91 7.83 48.23; -7.74 5.89 46.90; -3.85 7.83 45.65; -5.80 5.89 45.65; -1.91 7.83 44.40; -7.74 5.89 43.07; -1.90 7.83 40.87; -7.74 5.88 39.54; -3.84 7.83 38.29; -5.79 5.88 38.29; -1.90 7.83 37.04; -7.73 5.88 35.71; -1.89 7.83 33.52; -7.72 5.88 32.19; -3.83 7.83 30.93; -5.78 5.88 30.93; -1.89 7.83 29.68; -7.72 5.89 28.35; -1.88 7.83 26.19; -7.71 5.90 24.83; -3.79 7.84 23.62; -5.73 5.91 23.61; -1.87 7.82 22.39; -7.57 5.94 21.05; -9.69 7.83 55.63; 0.04 1.99 54.27; 0.04 0.05 53.02; 1.98 1.99 53.02; -9.69 7.83 51.76; 0.04 1.99 50.43; -9.69 7.83 48.23; 0.04 1.99 46.90; 0.04 0.05 45.65; 1.99 1.99 45.65; -9.69 7.83 44.40; 0.04 1.99 43.07; -9.69 7.83 40.87; 0.05 1.99 39.54; 0.05 0.04 38.29; 1.99 1.99 38.29; -9.68 7.83 37.04; 0.05 1.99 35.71; -9.67 7.83 33.52; 0.06 1.99 32.19; 0.06 0.04 30.94; 2.01 1.99 30.94; -9.67 7.83 29.69; 0.06 1.98 28.36; -9.66 7.84 26.14; 0.07 1.96 24.79; 3.96 3.92 23.51; 2.01 1.97 23.53; -9.65 7.82 22.28; -0.07 1.97 20.93; 1.98 3.94 55.63; 0.04 5.89 54.27; 0.04 3.94 53.02; -1.91 1.99 53.02; 1.98 3.94 51.76; 0.04 5.89 50.43; 1.99 3.94 48.23; 0.04 5.89 46.90; 0.04 3.94 45.65; -1.91 1.99 45.65; 1.99 3.94 44.40; 0.04 5.89 43.07; 1.99 3.94 40.87; 0.05 5.88 39.54; 0.05 3.94 38.29; -1.90 1.99 38.29; 1.99 3.94 37.04; 0.05 5.88 35.71; 2.00 3.93 33.52; 0.06 5.88 32.19; 0.06 3.93 30.94; -1.89 1.98 30.94; 2.01 3.93 29.69; 0.06 5.87 28.35; 2.01 3.90 26.14; 0.07 5.85 24.85; 0.04 3.90 23.57; -1.90 1.93 23.57; 2.00 3.94 22.28; -0.06 5.80 21.05; 1.87 4.41 6.00; 1.94 3.05 7.34; 1.10 1.45 8.15; 3.13 3.40 8.71; -0.01 0.97 9.83; -10.20 7.93 10.81; 2.64 4.58 11.33; 1.91 2.91 12.27; 1.13 1.41 13.32; 3.06 3.35 13.80; 0.01 0.95 14.79; -10.13 7.93 15.81; 2.87 4.64 16.51; 1.91 3.05 17.18; -9.81 9.45 18.50; -2.68 3.11 6.00; -2.60 1.75 7.34; 0.45 4.04 8.15; -1.41 2.11 8.71; -0.65 3.84 9.80; 0.70 2.64 10.72; -1.80 3.37 11.26; -2.57 1.89 12.34; 0.59 4.10 13.27; -1.36 2.15 13.90; -0.65 3.84 14.78; 0.73 2.67 15.79; -1.72 3.38 16.42; -2.49 1.76 17.28; 1.39 4.24 18.60; -3.97 8.30 6.00; -3.90 6.94 7.34; -4.74 5.34 8.15; -2.71 7.30 8.71; -5.83 5.14 9.80; -4.49 3.93 10.71; -3.07 8.57 11.26; -3.85 7.09 12.34; -4.60 5.40 13.25; -2.66 7.35 13.92; -5.81 5.14 14.79; -4.45 3.90 15.75; -6.88 4.70 16.44; -3.95 7.01 17.34; -4.63 5.39 18.06; -3.32 5.70 6.00; -3.25 4.35 7.34; -4.09 2.75 8.15; -2.06 4.70 8.71; -1.31 6.16 9.83; 0.17 5.33 10.81; -2.54 5.87 11.34; -3.29 4.19 12.28; -4.08 2.69 13.34; -2.15 4.64 13.82; -1.32 6.13 14.84; 0.18 5.31 15.90; -2.44 5.89 16.60; -3.34 4.24 17.25; -2.95 3.13 18.64; -8.52 7.00 6.00; -8.44 5.64 7.34; -5.39 7.94 8.15; -7.25 6.00 8.71; -6.49 7.46 9.83; -5.00 6.63 10.80; -7.72 7.18 11.33; -8.46 5.50 12.27; -5.36 7.91 13.30; -7.31 5.96 13.81; -6.45 7.46 14.80; -4.91 6.67 15.75; -7.45 7.23 16.57; -4.53 9.55 17.20; -4.36 8.23 18.64; -9.16 9.60 6.00; -9.09 8.24 7.34; -9.93 6.64 8.15; -7.90 8.59 8.71; -7.13 10.33 9.80; -5.77 9.13 10.71; -8.27 9.87 11.26; -9.04 8.38 12.33; -9.78 6.70 13.26; -7.84 8.65 13.92; -7.11 10.33 14.76; -5.75 9.18 15.79; -8.16 9.92 16.52; -9.01 8.26 17.22; -9.08 6.88 18.55"}, "run_times": ["structure search with the learned potential PET-MAD and D3 (240 atoms): 793 s on 16 vCPUs (AMD EPYC).", "r²SCAN+rVV10 relaxation of the stack in our DFT code (240 atoms): 1,704 s on 32 vCPUs (AMD EPYC).", "r²SCAN+rVV10 gating of the stack with frozen ions in our DFT code (240 atoms): 1,009 s on 60 vCPUs (Intel Xeon).", "r²SCAN+rVV10 gating of the stack with relaxed ions in our DFT code (240 atoms): 12,334 s on 60 vCPUs (Intel Xeon).", "r²SCAN+rVV10 dielectric response of the bulk crystal in our DFT code (6 atoms): 39 s on 16 vCPUs (AMD EPYC)."]}